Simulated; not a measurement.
{"material": "amorphous Dy₀.₆Si₀.₄O₁.₂₄N₀.₃₁ on GaN", "family": "amorphous insulators on GaN and silicon carbide", "design": {"channel": "GaN", "host": "Dy", "guest": "Si", "share": 0.4, "nitrogen": 0.2}, "what": "one periodic stack of amorphous Dy₀.₆Si₀.₄O₁.₂₄N₀.₃₁ and GaN(0001), with two interfaces", "formula": "Dy27Ga120H18N135O63Si18", "method": "Quenched from the melt with the learned potential PET-MAD, and partly relaxed in r²SCAN (our DFT code) with the channel's inner planes held. The barriers use this stack's line-up, HSE06 edges for the channel, and dielectric-dependent PBE0 edges for the vibrating glass. The channel is two mirrored halves, whose backs are capped with hydrogen and face each other across a gap.", "check_against_measurements": {"summary": "Barriers for holes were compared with 18 photoemission values from three groups, mostly of simple oxides on GaN. A change of insulator within one group's values was 0.63 eV off, against 1.03 eV for predicting no change, but among the metal oxides alone it was hardly better than predicting no change. Barriers for electrons failed the same check (1.6 eV off, no better than no change), and oxynitrides, the interface's own dipole and the other properties are unchecked.", "properties": {"barrier for holes": {"bar": "missed, with an error in a change of 0.63 eV, where 0.5 was allowed and predicting no change gives 1.03", "least_change_taken_as_resolved": "0.65 eV"}}, "failed": {"barrier for electrons": "an error in a change of 1.63 eV, against a bar of 0.50 and 1.60 for predicting no change"}}, "known_limit": "Against 12 measured cases on GaN and SiC, ten of this method's conduction edges were within about 0.8 eV, as often high as low. MgO's was about 3 eV too low, and that of an oxide of Al and Ti 1.5 eV too high. So a change in the barrier for electrons between insulators was no better than predicting none. Where our DFT code holds a lanthanide's 4f shell in the core, it uses pslibrary's PAW files with an added f projector. That projector was set by agreement with VASP, so a repeat in VASP isn't wholly independent.", "caveats": ["The learned potential treated Dy as Y. DFT has Dy with its 4f shell in the core, so the edges leave out any 4f levels.", "By our own rule, a cell is partly crystallised if its cations' strongest Bragg peak is over half a perfect crystal's. Glassy ones have 0.15 to 0.4 of it, and some lie between.", "The hybrid's gaps of these glasses can miss those of real films by about 2 eV either way. Silica's is 9.9 eV against a measured 8.9 (Afanas'ev and Stesmans, 2000), and MgO's barriers on GaN are 2.3 eV for holes and 0.1 for electrons, against a measured 1.2 and 2.8 (Supardan and colleagues, 2019)."], "quench_ps": 13.8, "partly_crystallised": false, "strongest_bragg_peak_of_the_cations": 0.221, "barriers_ev": {"electrons": 1.995, "holes": 0.201}, "r2scan_gap_at_one_k_point_ev": 1.387, "largest_force_left_ev_angstrom": 0.335, "structure_from_learned_potential": {"lattice_angstrom": [[9.567, 5.524, 0.0], [-9.567, 5.524, 0.0], [0.0, 0.0, 47.332]], "sites_fractional": [["Ga", 0.0014, 0.5022, 0.5937], ["Ga", 0.1674, 0.8362, 0.5956], ["Ga", 0.003, 0.007, 0.5935], ["Ga", 0.1686, 0.3371, 0.5937], ["Ga", 0.3356, 0.6658, 0.5911], ["Ga", 0.3301, 0.1675, 0.5912], ["Ga", 0.5076, 0.4988, 0.5972], ["Ga", 0.6671, 0.8329, 0.5903], ["Ga", 0.5013, 0.9978, 0.5908], ["Ga", 0.6675, 0.3339, 0.5849], ["Ga", 0.8439, 0.6721, 0.5893], ["Ga", 0.8343, 0.1683, 0.5949], ["N", 0.1683, 0.6695, 0.58], ["N", 0.3334, 0.0001, 0.5803], ["N", 0.1669, 0.1706, 0.5778], ["N", 0.3426, 0.5012, 0.5803], ["N", 0.5006, 0.8315, 0.5772], ["N", 0.5001, 0.3337, 0.5792], ["N", 0.6702, 0.6649, 0.5798], ["N", 0.8334, 0.0007, 0.5791], ["N", 0.6675, 0.1668, 0.5788], ["N", 0.836, 0.4994, 0.5781], ["N", 0.0085, 0.8433, 0.5787], ["N", 0.0, 0.3364, 0.5798], ["Ga", 0.1669, 0.6676, 0.5384], ["Ga", 0.3322, 0.9992, 0.5383], ["Ga", 0.1656, 0.167, 0.5376], ["Ga", 0.3347, 0.4994, 0.5387], ["Ga", 0.4998, 0.8324, 0.5368], ["Ga", 0.498, 0.334, 0.5372], ["Ga", 0.6658, 0.6655, 0.5381], ["Ga", 0.8342, 0.0004, 0.5381], ["Ga", 0.6675, 0.1649, 0.537], ["Ga", 0.8358, 0.5011, 0.5365], ["Ga", 0.0028, 0.8367, 0.5378], ["Ga", 0.0002, 0.3336, 0.5386], ["N", 0.0, 0.5, 0.5244], ["N", 0.1667, 0.8333, 0.5244], ["N", 0.0, 0.0, 0.5244], ["N", 0.1667, 0.3333, 0.5244], ["N", 0.3333, 0.6667, 0.5244], ["N", 0.3333, 0.1667, 0.5244], ["N", 0.5, 0.5, 0.5244], ["N", 0.6667, 0.8333, 0.5244], ["N", 0.5, 0.0, 0.5244], ["N", 0.6667, 0.3333, 0.5244], ["N", 0.8333, 0.6667, 0.5244], ["N", 0.8333, 0.1667, 0.5244], ["Ga", 0.0, 0.5, 0.483], ["Ga", 0.1667, 0.8333, 0.483], ["Ga", 0.0, 0.0, 0.483], ["Ga", 0.1667, 0.3333, 0.483], ["Ga", 0.3333, 0.6667, 0.483], ["Ga", 0.3333, 0.1667, 0.483], ["Ga", 0.5, 0.5, 0.483], ["Ga", 0.6667, 0.8333, 0.483], ["Ga", 0.5, 0.0, 0.483], ["Ga", 0.6667, 0.3333, 0.483], ["Ga", 0.8333, 0.6667, 0.483], ["Ga", 0.8333, 0.1667, 0.483], ["N", 0.1667, 0.6667, 0.4695], ["N", 0.3333, 1.0, 0.4695], ["N", 0.1667, 0.1667, 0.4695], ["N", 0.3333, 0.5, 0.4695], ["N", 0.5, 0.8333, 0.4695], ["N", 0.5, 0.3333, 0.4695], ["N", 0.6667, 0.6667, 0.4695], ["N", 0.8333, 1.0, 0.4695], ["N", 0.6667, 0.1667, 0.4695], ["N", 0.8333, 0.5, 0.4695], ["N", 0.0, 0.8333, 0.4695], ["N", 1.0, 0.3333, 0.4695], ["Ga", 0.1667, 0.6667, 0.4282], ["Ga", 0.3333, 1.0, 0.4282], ["Ga", 0.1667, 0.1667, 0.4282], ["Ga", 0.3333, 0.5, 0.4282], ["Ga", 0.5, 0.8333, 0.4282], ["Ga", 0.5, 0.3333, 0.4282], ["Ga", 0.6667, 0.6667, 0.4282], ["Ga", 0.8333, 1.0, 0.4282], ["Ga", 0.6667, 0.1667, 0.4282], ["Ga", 0.8333, 0.5, 0.4282], ["Ga", 0.0, 0.8333, 0.4282], ["Ga", 1.0, 0.3333, 0.4282], ["N", 0.0, 0.5, 0.4146], ["N", 0.1667, 0.8333, 0.4146], ["N", 0.0, 0.0, 0.4146], ["N", 0.1667, 0.3333, 0.4146], ["N", 0.3333, 0.6667, 0.4146], ["N", 0.3333, 0.1667, 0.4146], ["N", 0.5, 0.5, 0.4146], ["N", 0.6667, 0.8333, 0.4146], ["N", 0.5, 0.0, 0.4146], ["N", 0.6667, 0.3333, 0.4146], ["N", 0.8333, 0.6667, 0.4146], ["N", 0.8333, 0.1667, 0.4146], ["Ga", 0.0, 0.5, 0.3733], ["Ga", 0.1667, 0.8333, 0.3733], ["Ga", 0.0, 0.0, 0.3733], ["Ga", 0.1667, 0.3333, 0.3733], ["Ga", 0.3333, 0.6667, 0.3733], ["Ga", 0.3333, 0.1667, 0.3733], ["Ga", 0.5, 0.5, 0.3733], ["Ga", 0.6667, 0.8333, 0.3733], ["Ga", 0.5, 0.0, 0.3733], ["Ga", 0.6667, 0.3333, 0.3733], ["Ga", 0.8333, 0.6667, 0.3733], ["Ga", 0.8333, 0.1667, 0.3733], ["N", 0.1667, 0.6667, 0.3598], ["N", 0.3333, 1.0, 0.3598], ["N", 0.1667, 0.1667, 0.3598], ["N", 0.3333, 0.5, 0.3598], ["N", 0.5, 0.8333, 0.3598], ["N", 0.5, 0.3333, 0.3598], ["N", 0.6667, 0.6667, 0.3598], ["N", 0.8333, 1.0, 0.3598], ["N", 0.6667, 0.1667, 0.3598], ["N", 0.8333, 0.5, 0.3598], ["N", 0.0, 0.8333, 0.3598], ["N", 1.0, 0.3333, 0.3598], ["H", 0.3333, 1.0, 0.3382], ["H", 0.1667, 0.1667, 0.3382], ["H", 0.3333, 0.5, 0.3382], ["H", 0.5, 0.8333, 0.3382], ["H", 0.6667, 0.6667, 0.3382], ["H", 0.6667, 0.1667, 0.3382], ["H", 0.8333, 0.5, 0.3382], ["H", 0.0, 0.8333, 0.3382], ["H", 1.0, 0.3333, 0.3382], ["Ga", 0.9787, 0.4792, 0.9997], ["Ga", 0.1671, 0.8321, 0.0032], ["Ga", 0.0057, 0.0056, 0.9974], ["Ga", 0.172, 0.3327, 0.0004], ["Ga", 0.3295, 0.6639, 0.0], ["Ga", 0.3406, 0.1642, 0.0012], ["Ga", 0.5083, 0.4995, 0.0035], ["Ga", 0.6663, 0.8311, 0.0004], ["Ga", 0.5008, 0.9973, 0.9993], ["Ga", 0.6839, 0.332, 0.0001], ["Ga", 0.8397, 0.6734, 0.9983], ["Ga", 0.8325, 0.1824, 0.9986], ["N", 0.156, 0.6553, 0.0124], ["N", 0.3357, 0.9969, 0.0153], ["N", 0.173, 0.1677, 0.013], ["N", 0.3373, 0.4993, 0.0131], ["N", 0.4985, 0.8293, 0.0132], ["N", 0.5095, 0.3305, 0.0133], ["N", 0.6728, 0.6708, 0.0148], ["N", 0.8349, 0.0068, 0.0097], ["N", 0.662, 0.1592, 0.0154], ["N", 0.8335, 0.5077, 0.0146], ["N", 0.0018, 0.8399, 0.0133], ["N", 0.0076, 0.3316, 0.0144], ["Ga", 0.1646, 0.6642, 0.0545], ["Ga", 0.3346, 0.0, 0.0556], ["Ga", 0.1672, 0.1663, 0.0546], ["Ga", 0.3333, 0.4999, 0.0549], ["Ga", 0.5, 0.8334, 0.0546], ["Ga", 0.5017, 0.3322, 0.0549], ["Ga", 0.6686, 0.6679, 0.0554], ["Ga", 0.834, 0.0017, 0.0535], ["Ga", 0.6657, 0.1653, 0.0555], ["Ga", 0.8333, 0.5016, 0.0552], ["Ga", 0.9993, 0.8341, 0.0546], ["Ga", 0.0009, 0.3332, 0.0552], ["N", 0.0, 0.5, 0.0684], ["N", 0.1667, 0.8333, 0.0684], ["N", 0.0, 0.0, 0.0684], ["N", 0.1667, 0.3333, 0.0684], ["N", 0.3333, 0.6667, 0.0684], ["N", 0.3333, 0.1667, 0.0684], ["N", 0.5, 0.5, 0.0684], ["N", 0.6667, 0.8333, 0.0684], ["N", 0.5, 0.0, 0.0684], ["N", 0.6667, 0.3333, 0.0684], ["N", 0.8333, 0.6667, 0.0684], ["N", 0.8333, 0.1667, 0.0684], ["Ga", 0.0, 0.5, 0.1097], ["Ga", 0.1667, 0.8333, 0.1097], ["Ga", 0.0, 0.0, 0.1097], ["Ga", 0.1667, 0.3333, 0.1097], ["Ga", 0.3333, 0.6667, 0.1097], ["Ga", 0.3333, 0.1667, 0.1097], ["Ga", 0.5, 0.5, 0.1097], ["Ga", 0.6667, 0.8333, 0.1097], ["Ga", 0.5, 0.0, 0.1097], ["Ga", 0.6667, 0.3333, 0.1097], ["Ga", 0.8333, 0.6667, 0.1097], ["Ga", 0.8333, 0.1667, 0.1097], ["N", 0.1667, 0.6667, 0.1233], ["N", 0.3333, 1.0, 0.1233], ["N", 0.1667, 0.1667, 0.1233], ["N", 0.3333, 0.5, 0.1233], ["N", 0.5, 0.8333, 0.1233], ["N", 0.5, 0.3333, 0.1233], ["N", 0.6667, 0.6667, 0.1233], ["N", 0.8333, 1.0, 0.1233], ["N", 0.6667, 0.1667, 0.1233], ["N", 0.8333, 0.5, 0.1233], ["N", 0.0, 0.8333, 0.1233], ["N", 1.0, 0.3333, 0.1233], ["Ga", 0.1667, 0.6667, 0.1646], ["Ga", 0.3333, 1.0, 0.1646], ["Ga", 0.1667, 0.1667, 0.1646], ["Ga", 0.3333, 0.5, 0.1646], ["Ga", 0.5, 0.8333, 0.1646], ["Ga", 0.5, 0.3333, 0.1646], ["Ga", 0.6667, 0.6667, 0.1646], ["Ga", 0.8333, 1.0, 0.1646], ["Ga", 0.6667, 0.1667, 0.1646], ["Ga", 0.8333, 0.5, 0.1646], ["Ga", 0.0, 0.8333, 0.1646], ["Ga", 1.0, 0.3333, 0.1646], ["N", 0.0, 0.5, 0.1781], ["N", 0.1667, 0.8333, 0.1781], ["N", 0.0, 0.0, 0.1781], ["N", 0.1667, 0.3333, 0.1781], ["N", 0.3333, 0.6667, 0.1781], ["N", 0.3333, 0.1667, 0.1781], ["N", 0.5, 0.5, 0.1781], ["N", 0.6667, 0.8333, 0.1781], ["N", 0.5, 0.0, 0.1781], ["N", 0.6667, 0.3333, 0.1781], ["N", 0.8333, 0.6667, 0.1781], ["N", 0.8333, 0.1667, 0.1781], ["Ga", 0.0, 0.5, 0.2195], ["Ga", 0.1667, 0.8333, 0.2195], ["Ga", 0.0, 0.0, 0.2195], ["Ga", 0.1667, 0.3333, 0.2195], ["Ga", 0.3333, 0.6667, 0.2195], ["Ga", 0.3333, 0.1667, 0.2195], ["Ga", 0.5, 0.5, 0.2195], ["Ga", 0.6667, 0.8333, 0.2195], ["Ga", 0.5, 0.0, 0.2195], ["Ga", 0.6667, 0.3333, 0.2195], ["Ga", 0.8333, 0.6667, 0.2195], ["Ga", 0.8333, 0.1667, 0.2195], ["N", 0.1667, 0.6667, 0.233], ["N", 0.3333, 1.0, 0.233], ["N", 0.1667, 0.1667, 0.233], ["N", 0.3333, 0.5, 0.233], ["N", 0.5, 0.8333, 0.233], ["N", 0.5, 0.3333, 0.233], ["N", 0.6667, 0.6667, 0.233], ["N", 0.8333, 1.0, 0.233], ["N", 0.6667, 0.1667, 0.233], ["N", 0.8333, 0.5, 0.233], ["N", 0.0, 0.8333, 0.233], ["N", 1.0, 0.3333, 0.233], ["H", 0.3333, 1.0, 0.2546], ["H", 0.1667, 0.1667, 0.2546], ["H", 0.3333, 0.5, 0.2546], ["H", 0.5, 0.8333, 0.2546], ["H", 0.6667, 0.6667, 0.2546], ["H", 0.6667, 0.1667, 0.2546], ["H", 0.8333, 0.5, 0.2546], ["H", 0.0, 0.8333, 0.2546], ["H", 1.0, 0.3333, 0.2546], ["N", 0.7233, 0.4307, 0.8246], ["Si", 0.7944, 0.9784, 0.7621], ["Dy", 0.035, 0.7881, 0.9286], ["Dy", 0.5044, 0.0083, 0.7617], ["O", 0.3572, 0.1505, 0.9622], ["O", 0.1512, 0.8206, 0.6355], ["O", 0.529, 0.5776, 0.7461], ["O", 0.0445, 0.9133, 0.8905], ["Si", 0.6234, 0.5409, 0.724], ["Dy", 0.6954, 0.2206, 0.9298], ["O", 0.7837, 0.6153, 0.7361], ["O", 0.638, 0.8983, 0.7478], ["O", 0.775, 0.0614, 0.8617], ["O", 0.2195, 0.2047, 0.6765], ["O", 0.6034, 0.0244, 0.9069], ["Si", 0.9228, 0.5346, 0.8838], ["N", 0.4923, 0.9981, 0.9591], ["O", 0.3296, 0.7751, 0.7775], ["Si", 0.4134, 0.9602, 0.8473], ["O", 0.0941, 0.7102, 0.7452], ["Dy", 0.2363, 0.6574, 0.8676], ["N", 0.0568, 0.61, 0.9075], ["Dy", 0.7002, 0.9037, 0.8249], ["O", 0.5451, 0.5056, 0.9652], ["O", 0.8221, 0.608, 0.8827], ["O", 0.5592, 0.489, 0.6347], ["Si", 0.1769, 0.1934, 0.6431], ["O", 0.6224, 0.6258, 0.6951], ["O", 0.1665, 0.3283, 0.9592], ["O", 0.0107, 0.5348, 0.6328], ["O", 0.297, 0.3852, 0.7918], ["O", 0.1202, 0.6691, 0.6768], ["O", 0.3211, 0.0665, 0.7691], ["Si", 0.656, 0.2952, 0.7167], ["O", 0.8116, 0.3674, 0.8908], ["Si", 0.5986, 0.3137, 0.8009], ["O", 0.3118, 0.185, 0.6295], ["Dy", 0.0672, 0.8848, 0.7658], ["Dy", 0.3114, 0.8883, 0.6796], ["O", 0.4012, 0.9794, 0.8134], ["Dy", 0.4437, 0.3783, 0.9263], ["O", 0.7076, 0.3265, 0.6832], ["Dy", 0.6615, 0.1047, 0.6721], ["O", 0.6336, 0.8037, 0.6302], ["O", 0.8033, 0.3737, 0.7347], ["O", 0.0367, 0.0405, 0.9583], ["Dy", 0.8492, 0.2748, 0.7712], ["N", 0.0162, 0.0471, 0.6333], ["Dy", 0.2717, 0.0774, 0.8864], ["O", 0.3549, 0.6804, 0.6311], ["N", 0.5033, 0.8772, 0.8542], ["O", 0.3152, 0.6605, 0.9612], ["Dy", 0.6176, 0.3289, 0.8667], ["O", 0.9269, 0.6794, 0.8045], ["O", 0.0613, 0.4096, 0.7031], ["Dy", 0.4918, 0.8092, 0.933], ["Dy", 0.3133, 0.3476, 0.8375], ["Dy", 0.9427, 0.5666, 0.7115], ["N", 0.1761, 0.3401, 0.633], ["Dy", 0.7177, 0.6352, 0.7836], ["O", 0.5913, 0.1275, 0.7218], ["Dy", 0.3606, 0.5994, 0.7953], ["O", 0.2495, 0.8683, 0.8585], ["O", 0.6407, 0.7808, 0.9608], ["N", 0.6356, 0.2032, 0.784], ["O", 0.6572, 0.8378, 0.8941], ["O", 0.4683, 0.1065, 0.864], ["Dy", 0.6584, 0.6558, 0.8749], ["Dy", 0.9571, 0.0536, 0.88], ["Dy", 0.1741, 0.5056, 0.6595], ["N", 0.828, 0.3262, 0.9712], ["O", 0.5444, 0.2722, 0.9134], ["Dy", 0.5176, 0.7451, 0.7131], ["O", 0.2268, 0.5602, 0.7468], ["Si", 0.6749, 0.6543, 0.9509], ["O", 0.4493, 0.1017, 0.6711], ["O", 0.9801, 0.1823, 0.9187], ["O", 0.5821, 0.69, 0.8088], ["Si", 0.8897, 0.0714, 0.6491], ["O", 0.3259, 0.5517, 0.6967], ["N", 0.999, 0.5792, 0.8502], ["O", 0.8841, 0.6789, 0.6267], ["O", 0.8507, 0.8722, 0.7717], ["O", 0.1915, 0.8657, 0.9649], ["N", 0.8378, 0.691, 0.9582], ["Si", 0.2435, 0.7183, 0.7485], ["O", 0.2872, 0.9561, 0.9194], ["Si", 0.5002, 0.8217, 0.6418], ["O", 0.1557, 0.1641, 0.8591], ["Si", 0.0974, 0.1821, 0.9395], ["O", 0.1573, 0.9752, 0.8116], ["Dy", 0.0392, 0.1233, 0.7099], ["O", 0.8366, 0.8467, 0.848], ["N", 0.5429, 0.3626, 0.7183], ["Dy", 0.1575, 0.5132, 0.9337], ["Si", 0.0114, 0.6746, 0.6488], ["O", 0.2267, 0.2068, 0.9182], ["O", 0.2167, 0.3244, 0.7313], ["O", 0.3502, 0.8219, 0.7243], ["O", 0.9621, 0.454, 0.7973], ["Dy", 0.7274, 0.6841, 0.6546], ["Dy", 0.0191, 0.809, 0.8453], ["O", 0.0953, 0.9888, 0.7288], ["Si", 0.207, 0.4554, 0.7196], ["N", 0.4991, 0.8547, 0.6759], ["Dy", 0.3747, 0.3075, 0.7586], ["O", 0.5066, 0.9619, 0.6283], ["O", 0.9031, 0.1198, 0.7456], ["Si", 0.3247, 0.071, 0.8043], ["O", 0.4836, 0.4257, 0.8725], ["N", 0.8409, 0.0248, 0.6819], ["O", 0.7717, 0.0477, 0.791], ["O", 0.6134, 0.6072, 0.9191], ["N", 0.8129, 0.1505, 0.6336], ["O", 0.8994, 0.6604, 0.675], ["Dy", 0.463, 0.2969, 0.669], ["O", 0.5841, 0.4164, 0.7775], ["Si", 0.9029, 0.5248, 0.8189], ["Si", 0.3417, 0.9995, 0.9517], ["Si", 0.633, 0.9583, 0.8794], ["O", 0.3288, 0.6219, 0.9057], ["O", 0.2909, 0.5419, 0.8382], ["N", 0.4277, 0.2367, 0.8162]]}, "structure_after_r2scan": {"lattice_angstrom": [[9.567, 5.524, 0.0], [-9.567, 5.524, 0.0], [0.0, 0.0, 47.332]], "sites_fractional": [["Ga", 0.9989, 0.5023, 0.594], ["Ga", 0.1647, 0.8347, 0.5958], ["Ga", 0.0014, 0.0075, 0.5943], ["Ga", 0.1677, 0.3363, 0.5941], ["Ga", 0.3349, 0.6665, 0.5918], ["Ga", 0.3282, 0.1668, 0.5921], ["Ga", 0.5054, 0.498, 0.5975], ["Ga", 0.6671, 0.8329, 0.59], ["Ga", 0.4986, 0.9974, 0.591], ["Ga", 0.6665, 0.3341, 0.5856], ["Ga", 0.841, 0.6713, 0.5904], ["Ga", 0.8322, 0.1673, 0.5956], ["N", 0.1671, 0.669, 0.5802], ["N", 0.3308, 0.9995, 0.5804], ["N", 0.1658, 0.1698, 0.5781], ["N", 0.3411, 0.502, 0.5804], ["N", 0.4998, 0.8318, 0.5774], ["N", 0.4985, 0.3329, 0.5794], ["N", 0.6684, 0.664, 0.5798], ["N", 0.833, 0.0012, 0.5792], ["N", 0.6655, 0.1663, 0.579], ["N", 0.8345, 0.5, 0.5783], ["N", 0.0059, 0.842, 0.5793], ["N", 0.9985, 0.3364, 0.5803], ["Ga", 0.1668, 0.6675, 0.5386], ["Ga", 0.3317, 0.9992, 0.5385], ["Ga", 0.1655, 0.167, 0.5379], ["Ga", 0.3346, 0.4997, 0.5389], ["Ga", 0.4996, 0.8324, 0.537], ["Ga", 0.4977, 0.3338, 0.5376], ["Ga", 0.6658, 0.6653, 0.5383], ["Ga", 0.8344, 0.0007, 0.5382], ["Ga", 0.6674, 0.165, 0.5374], ["Ga", 0.8356, 0.5013, 0.5368], ["Ga", 0.0024, 0.8365, 0.5383], ["Ga", 0.0, 0.3336, 0.539], ["N", 0.0, 0.5, 0.5244], ["N", 0.1667, 0.8333, 0.5244], ["N", 0.0, 0.0, 0.5244], ["N", 0.1667, 0.3333, 0.5244], ["N", 0.3333, 0.6667, 0.5244], ["N", 0.3333, 0.1667, 0.5244], ["N", 0.5, 0.5, 0.5244], ["N", 0.6667, 0.8333, 0.5244], ["N", 0.5, 0.0, 0.5244], ["N", 0.6667, 0.3333, 0.5244], ["N", 0.8333, 0.6667, 0.5244], ["N", 0.8333, 0.1667, 0.5244], ["Ga", 0.0, 0.5, 0.483], ["Ga", 0.1667, 0.8333, 0.483], ["Ga", 0.0, 0.0, 0.483], ["Ga", 0.1667, 0.3333, 0.483], ["Ga", 0.3333, 0.6667, 0.483], ["Ga", 0.3333, 0.1667, 0.483], ["Ga", 0.5, 0.5, 0.483], ["Ga", 0.6667, 0.8333, 0.483], ["Ga", 0.5, 0.0, 0.483], ["Ga", 0.6667, 0.3333, 0.483], ["Ga", 0.8333, 0.6667, 0.483], ["Ga", 0.8333, 0.1667, 0.483], ["N", 0.1667, 0.6667, 0.4695], ["N", 0.3333, 1.0, 0.4695], ["N", 0.1667, 0.1667, 0.4695], ["N", 0.3333, 0.5, 0.4695], ["N", 0.5, 0.8333, 0.4695], ["N", 0.5, 0.3333, 0.4695], ["N", 0.6667, 0.6667, 0.4695], ["N", 0.8333, 1.0, 0.4695], ["N", 0.6667, 0.1667, 0.4695], ["N", 0.8333, 0.5, 0.4695], ["N", 0.0, 0.8333, 0.4695], ["N", 1.0, 0.3333, 0.4695], ["Ga", 0.1667, 0.6667, 0.4282], ["Ga", 0.3333, 1.0, 0.4282], ["Ga", 0.1667, 0.1667, 0.4282], ["Ga", 0.3333, 0.5, 0.4282], ["Ga", 0.5, 0.8333, 0.4282], ["Ga", 0.5, 0.3333, 0.4282], ["Ga", 0.6667, 0.6667, 0.4282], ["Ga", 0.8333, 1.0, 0.4282], ["Ga", 0.6667, 0.1667, 0.4282], ["Ga", 0.8333, 0.5, 0.4282], ["Ga", 0.0, 0.8333, 0.4282], ["Ga", 1.0, 0.3333, 0.4282], ["N", 0.0, 0.5, 0.4146], ["N", 0.1667, 0.8333, 0.4146], ["N", 0.0, 0.0, 0.4146], ["N", 0.1667, 0.3333, 0.4146], ["N", 0.3333, 0.6667, 0.4146], ["N", 0.3333, 0.1667, 0.4146], ["N", 0.5, 0.5, 0.4146], ["N", 0.6667, 0.8333, 0.4146], ["N", 0.5, 0.0, 0.4146], ["N", 0.6667, 0.3333, 0.4146], ["N", 0.8333, 0.6667, 0.4146], ["N", 0.8333, 0.1667, 0.4146], ["Ga", 0.0, 0.5, 0.3733], ["Ga", 0.1667, 0.8333, 0.3733], ["Ga", 0.0, 0.0, 0.3733], ["Ga", 0.1667, 0.3333, 0.3733], ["Ga", 0.3333, 0.6667, 0.3733], ["Ga", 0.3333, 0.1667, 0.3733], ["Ga", 0.5, 0.5, 0.3733], ["Ga", 0.6667, 0.8333, 0.3733], ["Ga", 0.5, 0.0, 0.3733], ["Ga", 0.6667, 0.3333, 0.3733], ["Ga", 0.8333, 0.6667, 0.3733], ["Ga", 0.8333, 0.1667, 0.3733], ["N", 0.1667, 0.6667, 0.3598], ["N", 0.3333, 1.0, 0.3598], ["N", 0.1667, 0.1667, 0.3598], ["N", 0.3333, 0.5, 0.3598], ["N", 0.5, 0.8333, 0.3598], ["N", 0.5, 0.3333, 0.3598], ["N", 0.6667, 0.6667, 0.3598], ["N", 0.8333, 1.0, 0.3598], ["N", 0.6667, 0.1667, 0.3598], ["N", 0.8333, 0.5, 0.3598], ["N", 0.0, 0.8333, 0.3598], ["N", 1.0, 0.3333, 0.3598], ["H", 0.3333, 1.0, 0.3382], ["H", 0.1667, 0.1667, 0.3382], ["H", 0.3333, 0.5, 0.3382], ["H", 0.5, 0.8333, 0.3382], ["H", 0.6667, 0.6667, 0.3382], ["H", 0.6667, 0.1667, 0.3382], ["H", 0.8333, 0.5, 0.3382], ["H", 0.0, 0.8333, 0.3382], ["H", 1.0, 0.3333, 0.3382], ["Ga", 0.9758, 0.4779, 0.9995], ["Ga", 0.1632, 0.8286, 0.0031], ["Ga", 0.004, 0.0058, 0.9977], ["Ga", 0.168, 0.3315, 0.0018], ["Ga", 0.33, 0.6636, 0.9985], ["Ga", 0.3373, 0.1596, 0.0003], ["Ga", 0.5045, 0.4978, 0.0007], ["Ga", 0.6662, 0.8309, 0.0006], ["Ga", 0.4995, 0.995, 1.0], ["Ga", 0.6812, 0.331, 0.9997], ["Ga", 0.8375, 0.6715, 0.9981], ["Ga", 0.8288, 0.1821, 0.9981], ["N", 0.1561, 0.6533, 0.0119], ["N", 0.3328, 0.9931, 0.0154], ["N", 0.1724, 0.1667, 0.0133], ["N", 0.3363, 0.4992, 0.0127], ["N", 0.4977, 0.8269, 0.0134], ["N", 0.5064, 0.33, 0.0119], ["N", 0.669, 0.667, 0.0141], ["N", 0.8335, 0.0068, 0.0101], ["N", 0.6597, 0.1586, 0.0155], ["N", 0.8316, 0.5062, 0.0147], ["N", 0.9996, 0.8388, 0.0133], ["N", 0.0022, 0.3302, 0.0147], ["Ga", 0.1648, 0.6636, 0.0541], ["Ga", 0.3342, 0.9997, 0.0555], ["Ga", 0.1673, 0.166, 0.0546], ["Ga", 0.3341, 0.5006, 0.0544], ["Ga", 0.4996, 0.8328, 0.0545], ["Ga", 0.5015, 0.3326, 0.0541], ["Ga", 0.6677, 0.6668, 0.0548], ["Ga", 0.8337, 0.0021, 0.0533], ["Ga", 0.6656, 0.1653, 0.0555], ["Ga", 0.8332, 0.5015, 0.0552], ["Ga", 0.999, 0.834, 0.0545], ["Ga", 0.9999, 0.333, 0.0553], ["N", 0.0, 0.5, 0.0684], ["N", 0.1667, 0.8333, 0.0684], ["N", 0.0, 0.0, 0.0684], ["N", 0.1667, 0.3333, 0.0684], ["N", 0.3333, 0.6667, 0.0684], ["N", 0.3333, 0.1667, 0.0684], ["N", 0.5, 0.5, 0.0684], ["N", 0.6667, 0.8333, 0.0684], ["N", 0.5, 0.0, 0.0684], ["N", 0.6667, 0.3333, 0.0684], ["N", 0.8333, 0.6667, 0.0684], ["N", 0.8333, 0.1667, 0.0684], ["Ga", 0.0, 0.5, 0.1097], ["Ga", 0.1667, 0.8333, 0.1097], ["Ga", 0.0, 0.0, 0.1097], ["Ga", 0.1667, 0.3333, 0.1097], ["Ga", 0.3333, 0.6667, 0.1097], ["Ga", 0.3333, 0.1667, 0.1097], ["Ga", 0.5, 0.5, 0.1097], ["Ga", 0.6667, 0.8333, 0.1097], ["Ga", 0.5, 0.0, 0.1097], ["Ga", 0.6667, 0.3333, 0.1097], ["Ga", 0.8333, 0.6667, 0.1097], ["Ga", 0.8333, 0.1667, 0.1097], ["N", 0.1667, 0.6667, 0.1233], ["N", 0.3333, 1.0, 0.1233], ["N", 0.1667, 0.1667, 0.1233], ["N", 0.3333, 0.5, 0.1233], ["N", 0.5, 0.8333, 0.1233], ["N", 0.5, 0.3333, 0.1233], ["N", 0.6667, 0.6667, 0.1233], ["N", 0.8333, 1.0, 0.1233], ["N", 0.6667, 0.1667, 0.1233], ["N", 0.8333, 0.5, 0.1233], ["N", 0.0, 0.8333, 0.1233], ["N", 1.0, 0.3333, 0.1233], ["Ga", 0.1667, 0.6667, 0.1646], ["Ga", 0.3333, 1.0, 0.1646], ["Ga", 0.1667, 0.1667, 0.1646], ["Ga", 0.3333, 0.5, 0.1646], ["Ga", 0.5, 0.8333, 0.1646], ["Ga", 0.5, 0.3333, 0.1646], ["Ga", 0.6667, 0.6667, 0.1646], ["Ga", 0.8333, 1.0, 0.1646], ["Ga", 0.6667, 0.1667, 0.1646], ["Ga", 0.8333, 0.5, 0.1646], ["Ga", 0.0, 0.8333, 0.1646], ["Ga", 1.0, 0.3333, 0.1646], ["N", 0.0, 0.5, 0.1781], ["N", 0.1667, 0.8333, 0.1781], ["N", 0.0, 0.0, 0.1781], ["N", 0.1667, 0.3333, 0.1781], ["N", 0.3333, 0.6667, 0.1781], ["N", 0.3333, 0.1667, 0.1781], ["N", 0.5, 0.5, 0.1781], ["N", 0.6667, 0.8333, 0.1781], ["N", 0.5, 0.0, 0.1781], ["N", 0.6667, 0.3333, 0.1781], ["N", 0.8333, 0.6667, 0.1781], ["N", 0.8333, 0.1667, 0.1781], ["Ga", 0.0, 0.5, 0.2195], ["Ga", 0.1667, 0.8333, 0.2195], ["Ga", 0.0, 0.0, 0.2195], ["Ga", 0.1667, 0.3333, 0.2195], ["Ga", 0.3333, 0.6667, 0.2195], ["Ga", 0.3333, 0.1667, 0.2195], ["Ga", 0.5, 0.5, 0.2195], ["Ga", 0.6667, 0.8333, 0.2195], ["Ga", 0.5, 0.0, 0.2195], ["Ga", 0.6667, 0.3333, 0.2195], ["Ga", 0.8333, 0.6667, 0.2195], ["Ga", 0.8333, 0.1667, 0.2195], ["N", 0.1667, 0.6667, 0.233], ["N", 0.3333, 1.0, 0.233], ["N", 0.1667, 0.1667, 0.233], ["N", 0.3333, 0.5, 0.233], ["N", 0.5, 0.8333, 0.233], ["N", 0.5, 0.3333, 0.233], ["N", 0.6667, 0.6667, 0.233], ["N", 0.8333, 1.0, 0.233], ["N", 0.6667, 0.1667, 0.233], ["N", 0.8333, 0.5, 0.233], ["N", 0.0, 0.8333, 0.233], ["N", 1.0, 0.3333, 0.233], ["H", 0.3333, 1.0, 0.2546], ["H", 0.1667, 0.1667, 0.2546], ["H", 0.3333, 0.5, 0.2546], ["H", 0.5, 0.8333, 0.2546], ["H", 0.6667, 0.6667, 0.2546], ["H", 0.6667, 0.1667, 0.2546], ["H", 0.8333, 0.5, 0.2546], ["H", 0.0, 0.8333, 0.2546], ["H", 1.0, 0.3333, 0.2546], ["N", 0.7301, 0.4644, 0.823], ["Si", 0.7908, 0.9924, 0.7623], ["Dy", 0.03, 0.7788, 0.9268], ["Dy", 0.5211, 0.0251, 0.7639], ["O", 0.3475, 0.1259, 0.9625], ["O", 0.145, 0.817, 0.6356], ["O", 0.5136, 0.5908, 0.7471], ["O", 0.0625, 0.9313, 0.8926], ["Si", 0.6111, 0.5493, 0.727], ["Dy", 0.6733, 0.2388, 0.9288], ["O", 0.7733, 0.6317, 0.7393], ["O", 0.6448, 0.907, 0.7451], ["O", 0.7966, 0.0855, 0.8609], ["O", 0.2167, 0.2042, 0.6777], ["O", 0.6255, 0.0473, 0.9078], ["Si", 0.9244, 0.5404, 0.8839], ["N", 0.4901, 0.9867, 0.9598], ["O", 0.3391, 0.7641, 0.7738], ["Si", 0.4219, 0.9546, 0.85], ["O", 0.1084, 0.768, 0.748], ["Dy", 0.2297, 0.6348, 0.8667], ["N", 0.0589, 0.6, 0.9075], ["Dy", 0.7182, 0.924, 0.8245], ["O", 0.5352, 0.513, 0.9615], ["O", 0.8629, 0.6529, 0.885], ["O", 0.5534, 0.4868, 0.635], ["Si", 0.1755, 0.1921, 0.6441], ["O", 0.6142, 0.6291, 0.6969], ["O", 0.1487, 0.328, 0.9622], ["O", 0.0024, 0.5347, 0.6331], ["O", 0.2935, 0.3762, 0.7918], ["O", 0.1054, 0.6653, 0.6779], ["O", 0.3374, 0.0742, 0.7738], ["Si", 0.6591, 0.3121, 0.7162], ["O", 0.7917, 0.3823, 0.8907], ["Si", 0.6025, 0.3406, 0.8003], ["O", 0.3094, 0.1806, 0.6304], ["Dy", 0.086, 0.9295, 0.7726], ["Dy", 0.3141, 0.8792, 0.6753], ["O", 0.4218, 0.988, 0.8158], ["Dy", 0.4338, 0.4299, 0.9161], ["O", 0.6841, 0.3261, 0.6815], ["Dy", 0.6643, 0.1092, 0.6747], ["O", 0.6343, 0.8054, 0.6295], ["O", 0.8154, 0.4045, 0.7309], ["O", 0.0316, 0.0439, 0.9591], ["Dy", 0.8485, 0.2971, 0.7681], ["N", 0.0134, 0.0476, 0.634], ["Dy", 0.2906, 0.0987, 0.8936], ["O", 0.3539, 0.6834, 0.632], ["N", 0.5277, 0.8896, 0.8569], ["O", 0.325, 0.6632, 0.9593], ["Dy", 0.6014, 0.3281, 0.8631], ["O", 0.9479, 0.7043, 0.8066], ["O", 0.0568, 0.375, 0.6974], ["Dy", 0.5072, 0.8239, 0.9331], ["Dy", 0.3208, 0.3587, 0.8372], ["Dy", 0.9484, 0.6152, 0.7163], ["N", 0.1785, 0.3397, 0.6332], ["Dy", 0.7329, 0.6484, 0.7875], ["O", 0.615, 0.1497, 0.7238], ["Dy", 0.3866, 0.6004, 0.7919], ["O", 0.258, 0.8453, 0.8581], ["O", 0.6481, 0.7902, 0.9608], ["N", 0.641, 0.2349, 0.7823], ["O", 0.6966, 0.8702, 0.8951], ["O", 0.4608, 0.0988, 0.8665], ["Dy", 0.6897, 0.6864, 0.8731], ["Dy", 0.9732, 0.0675, 0.8806], ["Dy", 0.161, 0.4997, 0.6582], ["N", 0.8187, 0.3236, 0.9707], ["O", 0.5142, 0.2821, 0.9096], ["Dy", 0.5107, 0.7517, 0.714], ["O", 0.1593, 0.568, 0.7391], ["Si", 0.6777, 0.6603, 0.95], ["O", 0.441, 0.0953, 0.674], ["O", 0.9906, 0.1949, 0.9186], ["O", 0.5978, 0.705, 0.8114], ["Si", 0.8905, 0.0765, 0.6504], ["O", 0.3119, 0.5737, 0.6957], ["N", 0.9986, 0.5749, 0.8505], ["O", 0.8735, 0.6747, 0.628], ["O", 0.8541, 0.899, 0.7766], ["O", 0.1823, 0.8465, 0.9644], ["N", 0.8357, 0.6851, 0.9582], ["Si", 0.2392, 0.7379, 0.7469], ["O", 0.2926, 0.9389, 0.9193], ["Si", 0.504, 0.8252, 0.6416], ["O", 0.1822, 0.1902, 0.8641], ["Si", 0.0972, 0.1888, 0.9413], ["O", 0.1822, 0.9973, 0.8172], ["Dy", 0.0455, 0.1592, 0.7116], ["O", 0.8613, 0.8701, 0.8476], ["N", 0.5414, 0.3722, 0.7205], ["Dy", 0.1558, 0.5044, 0.9341], ["Si", 0.0027, 0.6749, 0.6501], ["O", 0.2375, 0.2254, 0.9232], ["O", 0.2225, 0.3621, 0.7336], ["O", 0.347, 0.8354, 0.7223], ["O", 0.9587, 0.4682, 0.7956], ["Dy", 0.7146, 0.6802, 0.6558], ["Dy", 0.0396, 0.8193, 0.8487], ["O", 0.1412, 0.0822, 0.7419], ["Si", 0.1915, 0.4696, 0.7174], ["N", 0.5134, 0.8631, 0.6754], ["Dy", 0.3493, 0.29, 0.7564], ["O", 0.4936, 0.9583, 0.6285], ["O", 0.904, 0.1372, 0.7477], ["Si", 0.3493, 0.0856, 0.8086], ["O", 0.5047, 0.4617, 0.8696], ["N", 0.8501, 0.0422, 0.6839], ["O", 0.7345, 0.0516, 0.7885], ["O", 0.6315, 0.6352, 0.9171], ["N", 0.8065, 0.1465, 0.6341], ["O", 0.8971, 0.6784, 0.6765], ["Dy", 0.4599, 0.2933, 0.6702], ["O", 0.5665, 0.4372, 0.7794], ["Si", 0.9097, 0.5414, 0.8188], ["Si", 0.3351, 0.9789, 0.9523], ["Si", 0.6606, 0.9828, 0.8803], ["O", 0.3191, 0.5648, 0.9042], ["O", 0.3011, 0.5503, 0.8347], ["N", 0.4497, 0.2505, 0.8211]]}, "definitions": "The barrier for holes is the channel's valence edge less the insulator's, and that for electrons is the insulator's conduction edge less the channel's. By our own rule, the glass's valence edge passes over one filled level for every 20 anions, which in oxides usually puts it 0.2 to 0.7 eV under the highest, and with nitrogen can put it further. Its conduction edge passes over up to as many empty levels that are spread over fewer than ten atoms.", "run_times": ["r²SCAN and HSE06 on the channel's crystal in our DFT code (4 atoms): 11 s on 16 vCPUs (Intel Xeon).", "melt, quench and vibrations of the glass with PET-MAD, 6 runs (107 atoms): 843 to 2,946 s each on 4 vCPUs (AMD EPYC, Intel Xeon).", "r²SCAN relaxation of the glass in our DFT code, 6 runs (107 atoms): 117 to 665 s each on 16 vCPUs (AMD EPYC, Intel Xeon).", "levels of the glass in our DFT code, once with HSE06 and twice with dielectric-dependent PBE0, 6 runs (107 atoms): 347 to 951 s each on 16 vCPUs (Intel Xeon).", "melt and quench of the insulator on the channel with PET-MAD, 10 runs (291 atoms): 682 to 3,640 s each on 16 vCPUs (AMD EPYC, Intel Xeon).", "r²SCAN relaxation of the stack in our DFT code, 10 runs (381 atoms): 353 to 1,238 s each on 16 vCPUs (AMD EPYC, Intel Xeon)."]}